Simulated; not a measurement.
{"formula": "Co4AsP3", "space_group": "Pm", "property": "relaxed structure and formation energy", "method": {"name": "r²SCAN", "program": "dft", "known_error": "On magnetic metals in our tests, it missed measured formation enthalpies by 0.08 eV per atom and volumes by 2% on average. Its competing phases and elements may have used any of our builds. Put on one zero, their energies agreed within 0.13 meV per atom in nine of ten, but about one magnetic run in fifty ended in another state."}, "notes": ["A learned potential took the relaxation's first steps, and DFT finished it. No distortion of lower symmetry was looked for, except any that an order of spins or orbitals brings, so the crystal may be unstable against one.", "The hull is built from a list of measured and predicted phases of these elements, in the same method. Most of those were relaxed by a learned potential and then loosely by DFT, which in a few left the potential's cell as it was.", "In our tests the cohesive energies of 22 transition metals missed by 0.4 eV per atom on average, and a compound carries its elements' errors in proportion.", "The states at the Fermi level are averaged over about 0.1 eV.", "A label such as Co1 counts that element's sites, in the structure's order.", "Our list of phases has no other structure of this formula, so none was compared.", "r²SCAN puts the magnetic metals Cr, Fe and Co too low in energy beside many of their compounds, so one that has been made can seem unstable, most of all where that element is among its competing phases. In our tests, the formation energies of CoSb, Co₂P, Zr₂Co, HfCo₂, FeGe, FeSi and Cr₃Si lay about 0.1 to 0.2 eV per atom above measured ones, but those of Pt's alloys with Cr or Fe (CrPt₃, FePt, FePt₃ and Fe₃Pt) lay about as far below."], "caution": "Some of these results are doubtful; see the notes after them.", "values": {"formation_energy_eV_per_atom": -0.413, "energy_above_hull_meV_per_atom": 43, "cohesive_energy_eV_per_atom": 4.4, "band_gap_eV": 0.0, "states_at_fermi_level_per_eV_per_atom": 0.3, "unenhanced_sommerfeld_coefficient_mJ_per_K2_per_mol_of_atoms": 0.72, "density_g_per_cm3": 7.1, "volume_Å3_per_atom": 11.79, "magnetic_order": "ferromagnetic", "kind_of_order_is_decided_in_this_method": true, "net_moment_μB_per_formula_unit": 1.22, "dimensions_of_bonding": 3, "is_polar": true, "nearest_neighbours_Å": {"Co–P": 2.17, "Co–As": 2.29}, "neighbours": {"Co1": "5 P (1 at 2.19, 2 at 2.28 and 2 at 2.37 Å), 1 As at 2.40 Å and 4 Co (1 at 2.54, 1 at 2.62 and 2 at 2.73 Å) [CoP₅As octahedron, angles 73 to 105°]", "Co2": "5 P (2 at 2.25, 1 at 2.28 and 2 at 2.35 Å), 1 As at 2.29 Å and 2 Co at 2.54 and 2.62 Å [CoP₅As octahedron, angles 74 to 102°]", "Co3": "4 P (1 at 2.17, 2 at 2.33 and 1 at 2.46 Å), 2 As at 2.32 Å and 4 Co (1 at 2.53, 1 at 2.67 and 2 at 2.73 Å) [CoP₄As₂ octahedron, uneven bonds, angles 71 to 107°]", "Co4": "4 P (1 at 2.20, 2 at 2.24 and 1 at 2.35 Å), 2 As at 2.41 Å and 2 Co at 2.53 and 2.67 Å [CoP₄As₂ octahedron, angles 73 to 103°]", "As": "6 Co at 2.29 to 2.41 Å", "P1": "6 Co at 2.19 to 2.33 Å", "P2 and P3": "6 Co at 2.17 to 2.46 Å"}, "lowest_mixture_of_other_formulas": [{"formula": "CoP", "space_group": "Pnma", "share_of_atoms": 0.583, "formation_energy_eV_per_atom": -0.505, "structure_is_from": "the Materials Project"}, {"formula": "Co2P", "space_group": "Fm-3m", "share_of_atoms": 0.25, "formation_energy_eV_per_atom": -0.455, "structure_is_by_analogy": true}, {"formula": "CoAs3", "space_group": "Im-3", "share_of_atoms": 0.167, "formation_energy_eV_per_atom": -0.285, "structure_is_from": "the Materials Project"}], "energy_above_that_mixture_meV_per_atom": 43}, "structure": {"cell": {"a": 5.063, "b": 3.306, "c": 5.638, "beta": 90.12}, "sites": [["Co", "1a", 0, 0, 0], ["Co", "1a", 0.4925, 0, 0.0872], ["Co", "1b", -0.0015, 0.5, 0.6137], ["Co", "1b", 0.4841, 0.5, 0.5094], ["As", "1a", 0.8015, 0, 0.3855], ["P", "1a", 0.3, 0, 0.7209], ["P", "1b", 0.1965, 0.5, 0.2153], ["P", "1b", 0.6913, 0.5, 0.8827]], "relaxed_in": "r²SCAN", "before_relaxation": {"source": "a calculated one from the Open Quantum Materials Database", "space_group": "Pm", "cell": {"a": 5.086, "b": 3.317, "c": 5.638, "beta": 90.14}, "sites": [["Co", "1a", 0, 0, 0], ["Co", "1a", 0.4925, 0, 0.0977], ["Co", "1b", 0.0035, 0.5, 0.6242], ["Co", "1b", 0.4874, 0.5, 0.5075], ["As", "1a", 0.8071, 0, 0.3917], ["P", "1a", 0.3038, 0, 0.7239], ["P", "1b", 0.1966, 0.5, 0.2175], ["P", "1b", 0.6925, 0.5, 0.889]]}}, "notes_on_the_results": {"notes": ["Through their 1 As and 5 P, Co1 and Co2 each share faces with 2 Co, edges with 6 Co, and corners with 12 Co (Co–P/As–Co 121 to 134°). Through their 2 As and 4 P, Co3 and Co4 each share faces with 2 Co, edges with 6 Co, and corners with 12 Co (Co–P/As–Co 121 to 134°).", "The formation energy is relative to ferromagnetic fcc Co (lower in r²SCAN than its usual form), black As (not its usual form) and black P (measured enthalpies usually start from red P or else from white P, which lies higher).", "The Co₂P in the mixture lies 50 meV per atom below a measured form, which is in space group Pnma (COD 9009202).", "DFT often gives a metal weak moments that the real one lacks, so this one's may not be real."]}, "run_times": {"relaxation_and_ground_state": ["The learned potential PET-OMat, first guess at the structure, which DFT may not use (8 atoms): 11 s on 4 vCPUs (AMD EPYC).", "r²SCAN single point, 2 runs (8 atoms): 14 s (90 k-points, spin-polarised) and 15 s (448 k-points, light settings) on 4 vCPUs (AMD EPYC).", "r²SCAN single point, 41 runs: from 10 s (8 atoms, 448 k-points, spin-polarised, light settings) to 1.9 min (16 atoms, 252 k-points, spin-polarised, light settings) on 16 vCPUs (AMD EPYC), summing to 23 min.", "r²SCAN relaxation, 15 runs: from 14 s (8 atoms, 400 k-points, 7 steps) to 2.2 min (16 atoms, 192 k-points, spin-polarised, 9 steps) on 16 vCPUs (AMD EPYC), summing to 18 min.", "r²SCAN single point, 3 runs (8 atoms, 448 k-points, spin-polarised, light settings): 42 s to 2.5 min each on 16 vCPUs (AMD EPYC), summing to 4.0 min.", "r²SCAN relaxation, 2 runs (16 atoms, 8×8×8 k-mesh, spin-polarised, 4 steps): 16 to 18 min each on 16 vCPUs (AMD EPYC).", "r²SCAN single point with band energies (8 atoms, 1,024 k-points, bands at 572 k-points, spin-polarised): 48 s on 16 vCPUs (AMD EPYC).", "Together these used 22 vCPU-hours."]}}